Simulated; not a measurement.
{"film": "amorphous In–Ga oxide (In:Ga = 1:2)", "defect": "one added H", "series": "Added H atoms in amorphous In–Ga oxide (In:Ga = 1:2), from site to site", "method": "Plane-wave PAW DFT in our DFT code, at the one k-point (¼, ¼, ¼) and at the film's own fixed lattice. r²SCAN found the structures, with the middle of a smooth cutoff at 330 eV in the searches and then at 540 eV. HSE06, DD-PBE0 and HISS are single points at those structures, at 510 eV. DD-PBE0 has 1/ε∞ = 0.284 of exact exchange, by the film's calculated ε∞, and HISS is a double range-separated hybrid. An even number of electrons was relaxed without spin, and then tested for a lower magnetic state in r²SCAN, but in the hybrids only at saddles with a narrow gap. \"HSE06, relaxed\" is no single point, but has each structure converged again in HSE06. At each charge DFT relaxed starting structures about the site, and for a full shell that stayed there a learned potential proposed more. The lowest form at the site was taken, which needn't be the lowest in the cell. Where hops were searched, it then settled, step by step, into any lower minimum that it reaches with its electrons kept, either over less than 0.2 eV or, if that minimum is no hop away, by a way no higher than its lowest hop. Values are for the settled form unless they say otherwise. H was searched throughout one sphere, of radius 3.5 Å about an O, so its forms lie at different places. At +1 it's a hydroxyl. At −1 it was searched as H⁻ on metal, and separately as a hydroxyl beside two electrons that metals trap within 4.2 Å of the H, and a level takes the lower of those in each method unless it says otherwise. That second search mostly began by drawing two metals together as the O between them made way. It had no learned potential, hops or settling, so how fast its form arises is unknown, and charge 0 wasn't started from it. A formation energy has the Fermi level at the conduction edge, counts O from ½O₂ and H from ½H₂ at rest, and has Kumagai and Oba's correction for a charge's images. A level (q/q′) is the Fermi level at which those charges tie. Levels are counted from the same method's conduction edge in the perfect cell, with its atoms at rest, so a negative one is in the gap and a positive one in the band. That edge is at Γ, from a 2×2×2 mesh. Electrons that spread over more than a quarter of the atoms are the band's, and give no value. Atoms' shares and charges, lengths and harmonic wavenumbers are r²SCAN's. A free energy adds the ideal gas and three modes for each atom that comes or goes, and no other change in the film's vibrations or edges. To see whether the glass itself had relaxed, each full shell's form was undone, with any missing O put back in the best of up to 25 holes. A form one hop away wasn't, and may include such a gain. It's the end of one of the lowest few hops, and others may end lower. In, Ga and Zn count as bonded to O within 2.65, 2.35 and 2.5 Å, and to H within 2.45, 2.2 and 2.25. A bond to O is broken or made if it passes that by 0.15 Å on both sides. Coordinates are in Å from the O, the vacant site, the H or the middle of two H.", "film's_making": "The film is modelled by 8 cubic, periodic and stoichiometric cells of 180 atoms, with no surface and no hydrogen of their own. A learned potential cooled each from a melt, at 10 K/ps from 1,900 to 700 K, at no pressure. r²SCAN relaxed the cells to zero pressure, though a cube keeps a shear stress of about 1 GPa, and aged them: it put a vacancy (neutral, and +2) or a proton at each O, or a hydride beside each metal atom, relaxed, undid that and relaxed again, and kept any form that was over 0.04 eV lower with no O–O or metal–metal bond. A wider search can still find lower ones. A sputtered or ALD film isn't made so, and its structure may differ.", "known_errors": "At 34 sites r²SCAN's search was repeated with twice the effort and another seed. Of their 60 forms, 49 kept their energy within 0.05 eV. Seven came out lower, by up to 0.4 eV (about 30% of r²SCAN's gap), and four higher, by up to 0.75. Forms in five compositions were relaxed again in cells eight times as large, in r²SCAN at the lower cutoff and with no new search. Some bare vacancies then gave their electrons to the band, and fell by 0.4 to 1.5 eV (30% of r²SCAN's gap or more), so the small cell can hold forms that a film wouldn't. They were all three neutral ones whose filled level lay within 0.3 eV of the conduction edge, three of 13 from there to 0.7, and seven of nine at +1 within 0.6, but none of 13 deeper forms. With electrons kept at the defect, 39 levels moved by 0.05 eV (root mean square; 4% of that gap), and 81 formation energies by 0.06, but 20 others, in which more than five atoms move over 0.5 Å, by 0.18 (15%). At the same structures, 16 r²SCAN levels differed in VASP by 0.04 eV, and 40 formation energies by 0.07 (root mean squares; 3 and 5% of the gap). From each method's conduction edge, 29 levels lay on average 0.57 eV higher in r²SCAN than in the RPA with G₀W₀'s edge, and 0.40 higher in HSE06 (19 and 14% of G₀W₀'s gap). DD-PBE0's and HISS's differed from the RPA's by 2 and 5% of it (root mean squares), though their gaps are 17% wider. Those tests were made before the hydroxyl was searched at −1. With about twice the starts its energy stayed within 0.05 eV at 17 of 24 sites, fell at six, by up to 0.3 eV (about 25% of r²SCAN's gap), and rose at one, by 0.4. A site then also starts from the whole cell's other minima, which lowered about one in eight, by a median of 0.3 eV and up to 1.2. Others may be missed by as much. In cells eight times as large, 20 forms with two electrons trapped beside one H were relaxed again too. Five of the nine whose filled level lay over r²SCAN's conduction edge or within 0.3 eV of it gave them to the band, but none of 11 deeper ones. With their electrons kept, their levels moved by 0.05 eV (root mean square; 3% of r²SCAN's gap). With the hydroxyl, 13 r²SCAN levels differed in VASP by 0.02 eV (2% of the gap), and 11 lay on average 0.57 eV over the RPA's, HSE06's 0.36 over, DD-PBE0's 0.04 under and HISS's 0.06 over (19, 12, 1 and 2% of G₀W₀'s gap). The correction for images puts its whole charge at the H, which by a model of two point charges lowers its level by about 0.02 eV.", "lab_check": "We found no measured thermodynamic level or formation energy of this defect in an amorphous film, so those and their trends with composition are unchecked. r²SCAN and HSE06 make H a shallow donor in crystalline ZnO, In₂O₃ and β-Ga₂O₃, as H or muonium is observed to be, while DD-PBE0 and HISS put its (+1/−1) level 0.3 eV under β-Ga₂O₃'s conduction edge. In dense amorphous InGaZnO₄ each method makes the lowest H⁺ stabler than the lowest H⁻ up to the conduction edge, in all eight cells, and in HSE06 no neutral atom was stable at any of 58 sites, as measured carriers and muons imply. A hydroxyl beside two trapped electrons, which was searched after that check, is stabler than the cell's lowest H⁺ at the edge in one of them in DD-PBE0 and HISS, and in none in r²SCAN or HSE06. With no bar set, H⁻'s filled level there (at the 50 or so sites where it stood out from the valence band) was on average 27% shallower in HSE06 than a measured state that grows with H but may be OH's, and 3 to 6% deeper in HISS and DD-PBE0. Five of hydrogen's harmonic wavenumbers in crystalline ZnO and In₂O₃ were 5.3% from measured ones in r²SCAN (root mean square, with the stretches' anharmonicity taken out), which just misses our bar of 5%. HSE06's gap of amorphous InGaZnO₄ is 21% under measured ones, and DD-PBE0's and HISS's are 8 to 9% over.", "cell": {"atoms": "In24 Ga48 O108", "side_Å": 13.07, "film's_density_g/cm³": 5.82}, "site": "cell 6, site 160, an O that was chosen at random, apart from its cell's others", "cell's_gap_eV": {"r²SCAN": 1.98, "HSE06": 3.03, "DD-PBE0": 4.06, "HISS": 4.0, "HSE06, relaxed": 3.09}, "calculated_static_permittivity_in_the_correction": 12.8, "charges": [{"charge": "+1", "starting_structures": "66, of which 14 went to another place or bonding", "hydrogen_is": "a hydroxyl", "hydrogen": [{"nearest_O_Å": 0.991, "next_O_Å": 1.8, "between_those_O_Å": 2.78, "nearest_O's_metals": "Ga at 1.91 Å (4 O), In at 2.29 Å (6 O), In at 2.33 Å (6 O)", "Bader_charge_e": 0.61}], "from_the_chosen_site_Å": 2.41, "film's_change": {"furthest_move": "In by 0.22 Å"}, "atoms_within_3.5_Å_xyz": "H 0.00 0.00 0.00; O 0.04 -0.78 -0.61; O 0.08 1.23 1.32; Ga -1.38 -1.94 -0.08; O -0.06 1.88 -1.51; Ga -0.85 2.36 0.17; In 2.08 -1.44 0.29; Ga -0.59 -0.02 2.56; O -1.65 -1.32 1.65; O 1.04 -1.29 2.19; O 2.68 0.28 -0.65; In -0.82 -0.28 -2.66; Ga 1.93 1.81 -1.35; O -2.54 1.75 0.24; O -2.35 -1.38 -1.59; O 0.95 -3.26 0.52", "H's_wavenumbers_cm⁻¹": [3226, 1083, 1024], "formation_energy_eV": {"r²SCAN": -0.43, "HSE06": -0.21, "DD-PBE0": 0.22, "HISS": 0.19, "HSE06, relaxed": -0.18}, "of_which_the_images'_correction_in_r²SCAN_eV": 0.12, "to_add_for_a_free_energy_eV": {"for its H, against 0.05 bar of H₂": {"100 °C": 0.45}}}, {"charge": "0", "searched_without": "any start from the hydroxyl beside trapped electrons, which with one electron may be a form too, and the lowest", "starting_structures": "2, of which 2 gave electrons to the conduction band", "no_form": "r²SCAN found none here, and the hybrids weren't tried."}, {"charge": "−1", "searched_as": "H⁻ on metal", "starting_structures": "45, of which 8 went to another place or bonding and 14 gave electrons to the conduction band", "hydrogen_is": "H on metal", "hydrogen": [{"nearest_O_Å": 2.452, "its_metals": "In at 1.85 Å (5 O), In at 1.97 Å (6 O)", "Bader_charge_e": -0.44}], "from_the_chosen_site_Å": 2.48, "film's_change": {"furthest_move": "O by 0.82 Å", "move_over_0.5_Å": "1 O", "bonds_made": "1 Ga–O"}, "atoms_within_3.5_Å_xyz": "H 0.00 0.00 0.00; In 1.32 -1.18 -0.52; In -0.97 0.89 -1.46; O -2.43 -0.28 0.18; O 0.72 -0.08 -2.37; O -0.33 0.87 2.40; O 2.26 1.08 0.58; O -0.31 -2.50 0.55; O 0.02 2.57 -0.50; Ga -2.00 0.75 1.63; Ga -2.07 -2.07 0.23; Ga 1.40 1.35 2.26; O 2.18 -1.81 1.37; Ga 1.86 2.48 -0.62; O -1.98 -0.71 -2.47; O 0.75 -2.60 -2.21", "H's_wavenumbers_cm⁻¹": [1400, 1122, 809], "highest_filled_Kohn–Sham_level_with_over_8%_on_H,_where_near_or_over_the_valence_edge_eV": {"r²SCAN": -1.31, "HSE06": -2.17, "DD-PBE0": -3.16, "HISS": -2.99, "HSE06, relaxed": -2.19}, "formation_energy_eV": {"r²SCAN": 1.49, "HSE06": 1.32, "DD-PBE0": 0.88, "HISS": 0.98, "HSE06, relaxed": 1.29}, "of_which_the_images'_correction_in_r²SCAN_eV": 0.12, "to_add_for_a_free_energy_eV": {"for its H, against 0.05 bar of H₂": {"100 °C": 0.32, "250 °C": 0.45}}}, {"charge": "−1", "searched_as": "a hydroxyl beside two trapped electrons", "starting_structures": "88, of which 30 gave electrons to the conduction band, 29 went to another place or bonding and 3 trapped their charge elsewhere in the film. The structure given was relaxed from a minimum of another search in this cell", "hydrogen_is": "a hydroxyl", "hydrogen": [{"nearest_O_Å": 0.979, "next_O_Å": 1.75, "between_those_O_Å": 2.61, "nearest_O's_metals": "Ga at 1.90 Å (4 O), Ga at 1.96 Å (5 O)", "Bader_charge_e": 0.61}], "trapped_electrons": {"in_a_bond_whose_level_is_mixed_with_r²SCAN's_highest_valence_state,_or_lies_under_it": "In with 3 O (and gains 0.61 e), Ga with 3 O (and gains 0.62 e)", "closest_of_those_metals": "In–Ga at 2.70 Å, against 3.69 in the perfect film"}, "from_the_chosen_site_Å": 2.89, "film's_change": {"furthest_move": "O by 2.59 Å", "move_over_0.5_Å": "3 O, 1 In and 2 Ga", "bonds_broken": "2 In–O and 4 Ga–O", "bonds_made": "2 In–O and 3 Ga–O"}, "atoms_within_3.5_Å_xyz": "H 0.00 0.00 0.00; O -0.18 -0.40 0.87; O 1.22 0.23 -1.23; Ga -0.03 -2.29 0.69; Ga 2.42 0.34 0.34; Ga -1.51 0.57 1.93; Ga 0.38 -1.30 -2.27; O -1.45 -0.98 -2.05; Ga 0.79 1.90 -1.98; O 0.79 -2.60 -0.96; O -2.12 1.88 0.63; O 2.68 -1.47 0.64; O 0.35 3.12 -0.64; O -1.76 -2.76 0.79; O -0.43 1.80 2.88; In 1.61 1.53 2.63; O -0.66 1.58 -3.00", "H's_wavenumbers_cm⁻¹": [3424, 1135, 734], "trapped_electrons'_Kohn–Sham_level_eV": {"HSE06": -2.49, "DD-PBE0": -3.46, "HISS": -3.23, "HSE06, relaxed": -2.52}, "formation_energy_eV": {"r²SCAN": 1.24, "HSE06": 1.07, "DD-PBE0": 0.67, "HISS": 0.94, "HSE06, relaxed": 1.04}, "of_which_the_images'_correction_in_r²SCAN_eV": 0.04, "relaxed_at_+1,_in_r²SCAN_at_the_lower_cutoff": {"over_the_form_given_at_+1_eV": 0.15, "film's_furthest_atom_from_its_first_place_Å": 1.55}}], "level_(+1/−1)_from_the_conduction_edge_eV": {"r²SCAN": 0.84, "HSE06": 0.64, "DD-PBE0": 0.23, "HISS": 0.38, "HSE06, relaxed": 0.61}, "that_level_with_each_form_at_−1_eV": {"searched as H⁻ on metal": {"r²SCAN": 0.96, "HSE06": 0.77, "DD-PBE0": 0.33, "HISS": 0.39, "HSE06, relaxed": 0.74}, "searched as a hydroxyl beside two trapped electrons": {"r²SCAN": 0.84, "HSE06": 0.64, "DD-PBE0": 0.23, "HISS": 0.38, "HSE06, relaxed": 0.61}}, "stable_charge_at_the_conduction_edge,_before_any_hop": {"r²SCAN": "+1", "HSE06": "+1", "DD-PBE0": "+1", "HISS": "+1", "HSE06, relaxed": "+1"}, "those_methods_agree_on_it": true, "notes": ["In the second form at −1, the film doesn't go back once the defect is undone, but in r²SCAN stays 2.82 eV over where it began."], "note_on_the_runs": "A run of rough relaxations has up to four, with the time of all and the steps of the longest.", "run_times": ["rough r²SCAN relaxations of a search, in our DFT code, 60 runs (180 to 181 atoms): 81 to 2,923 s each on 4 vCPUs (AMD EPYC, Intel Xeon).", "relaxations with a learned potential, and not DFT, 2 runs (181 atoms): 6 to 8 s each on one shared H100.", "r²SCAN relaxation and single point, in our DFT code, 5 runs (180 to 181 atoms): 202 to 390 s each on 8 vCPUs (AMD EPYC, Intel Xeon).", "single points in HSE06, DD-PBE0, HISS, with the search for lower states, in our DFT code, 3 runs (181 atoms): 42 to 65 s each on one H100.", "HSE06 relaxation and single point, in our DFT code, 4 runs (180 to 181 atoms): 25 to 26 s each on one H100.", "r²SCAN force constants by finite differences, in our DFT code, 3 runs (181 atoms): 355 to 396 s each on 8 vCPUs (AMD EPYC, Intel Xeon).", "the molecule H₂ in each method, in our DFT code (2 atoms): 43 s on one H200.", "single points in HSE06, DD-PBE0, HISS, with the search for lower states, in our DFT code (180 atoms): 1,153 s on 16 vCPUs (Intel Xeon).", "single points in r²SCAN, HSE06, DD-PBE0, HISS, with the search for lower states, in our DFT code (180 atoms): 3,346 s on 32 vCPUs (AMD EPYC).", "single points in HSE06, with the search for lower states, in our DFT code (180 atoms): 42 s on one H100."]}